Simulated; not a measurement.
{"formula": "SrCaAgSn", "space_group": "F-43m", "property": "relaxed structure and formation energy", "method": {"name": "r²SCAN", "program": "dft", "known_error": "On alloys and other crystals with few anions or none in our tests, it missed measured formation enthalpies by 0.05 eV per atom and volumes by 1.5% on average. Its competing phases and elements may have used any of our builds. Put on one zero, their energies agreed within 0.13 meV per atom in nine of ten, but about one magnetic run in fifty ended in another state."}, "notes": ["A learned potential took the relaxation's first steps, and DFT finished it. No distortion of lower symmetry was looked for, except any that an order of spins or orbitals brings, so the crystal may be unstable against one.", "The values with spin–orbit coupling rest on a further run, with no atom moved. All the others leave it out.", "The hull is built from a list of measured and predicted phases of these elements, in the same method. Most of those were relaxed by a learned potential and then loosely by DFT, which in a few left the potential's cell as it was.", "In our tests the cohesive energies of 22 transition metals missed by 0.4 eV per atom on average, and a compound carries its elements' errors in proportion.", "The states at the Fermi level are averaged over about 0.1 eV.", "The formation energy is relative to fcc Sr (ferromagnetic in r²SCAN, unlike the real metal; the moments lower that metal by about 8 meV per Sr atom), fcc Ca, fcc Ag and grey Sn.", "Our list of phases has no other structure of this formula, so none was compared.", "r²SCAN puts grey tin, the reference for Sn, about 0.1 eV per atom too far below white tin, the metal (against the real difference in Mehl et al., arXiv:2010.07168). So a metal's formation energy can be about 0.1 eV too high for each Sn atom, as our fit to measured intermetallics also finds, with a wide scatter. That changes its energy above the hull only where elemental Sn is a competing phase."], "caution": "Some of these results are doubtful; see the notes after them.", "structure": {"cell": {"a": 7.735}, "sites": [["Sr", "4a", 0, 0, 0], ["Ca", "4b", 0.5, 0.5, 0.5], ["Ag", "4c", 0.25, 0.25, 0.25], ["Sn", "4d", 0.75, 0.75, 0.75]], "relaxed_in": "r²SCAN", "before_relaxation": {"source": "a calculated one from the Alexandria database", "space_group": "F-43m", "cell": {"a": 7.765}, "sites": [["Sr", "4a", 0, 0, 0], ["Ca", "4b", 0.5, 0.5, 0.5], ["Ag", "4c", 0.25, 0.25, 0.25], ["Sn", "4d", 0.75, 0.75, 0.75]]}}, "values": {"formation_energy_eV_per_atom": -0.536, "energy_above_hull_meV_per_atom": 87, "cohesive_energy_eV_per_atom": 3.04, "band_gap_eV": 0.0, "states_at_fermi_level_per_eV_per_atom": 0.55, "unenhanced_sommerfeld_coefficient_mJ_per_K2_per_mol_of_atoms": 1.3, "density_g_per_cm3": 5.09, "volume_Å3_per_atom": 28.92, "magnetic_order": "none", "formation_energy_with_spin_orbit_eV_per_atom": -0.536, "band_gap_with_spin_orbit_eV": 0.0, "states_at_fermi_level_with_spin_orbit_per_eV_per_atom": 0.55, "dimensions_of_bonding": 3, "is_polar": false, "nearest_neighbours_Å": {"Ca–Ag": 3.35, "Sr–Ag": 3.35, "Sr–Sn": 3.35}, "neighbours": {"Sr": "4 Ag at 3.35 Å, 4 Sn at 3.35 Å and 6 Ca at 3.87 Å", "Ca": "4 Ag at 3.35 Å, 4 Sn at 3.35 Å and 6 Sr at 3.87 Å", "Ag": "4 Ca at 3.35 Å and 4 Sr at 3.35 Å", "Sn": "4 Sr at 3.35 Å and 4 Ca at 3.35 Å"}, "shortest_distances_of_other_pairs_Å": {"Ag–Sn": 3.87}, "lowest_mixture_of_other_formulas": [{"formula": "SrCaSn", "space_group": "Pnma", "share_of_atoms": 0.583, "formation_energy_eV_per_atom": -0.808, "structure_is_from": "the Materials Project"}, {"formula": "Ca2Ag7", "space_group": "Cmcm", "share_of_atoms": 0.25, "formation_energy_eV_per_atom": -0.218, "structure_is_from": "the Materials Project"}, {"formula": "SrAgSn", "space_group": "Imm2", "share_of_atoms": 0.167, "formation_energy_eV_per_atom": -0.578, "structure_is_by_analogy": true}], "energy_above_that_mixture_meV_per_atom": 87}, "notes_on_the_results": {"notes": ["In a separate calculation of its elastic constants at 0 K, a strain lowered the structure's energy, so it came out mechanically unstable. These values are for it undistorted.", "No lower state came from starting with parallel or opposed spins."]}, "run_times": {"relaxation_and_ground_state": ["The learned potential PET-MAD, first guess at the structure, which DFT may not use (4 atoms): 11 s on 4 vCPUs (Intel Xeon).", "r²SCAN single point, 8 runs: from 4 s (4 atoms, 4×4×4 k-mesh, spin-polarised) to 36 s (8 atoms, 216 k-points, spin-polarised, light settings) on 4 vCPUs (AMD EPYC), summing to 1.7 min.", "r²SCAN relaxation, 2 runs (4 atoms, 4 steps): 12 s (7×7×7 k-mesh) and 21 s (12×12×12 k-mesh) on 4 vCPUs (AMD EPYC).", "r²SCAN single point with band energies (4 atoms, 7×7×7 k-mesh, bands at 72 k-points): 11 s on 4 vCPUs (AMD EPYC).", "r²SCAN single point with density of states (4 atoms, 11×11×11 k-mesh): 11 s on 4 vCPUs (AMD EPYC).", "r²SCAN+SOC single point with density of states (4 atoms, 11×11×11 k-mesh): 10 s on 16 vCPUs (AMD EPYC).", "Together these used 14 vCPU-minutes."]}}